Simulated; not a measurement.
{"formula": "Cs4Sn3Br10", "space_group": "I4/mmm", "property": "orbital make-up of the electronic states", "method": {"name": "r²SCAN+rVV10, with Löwdin's projections of the states", "program": "our DFT code", "known_error": "In our tests on 61 crystals, our DFT code and VASP agreed within 0.05 eV on a centre and 1 point on a share nine times in ten, but another choice of orbitals often changes a share by 10 to 60% of itself, and typically moves a centre by 0.1 eV, or by 0.3 for an early metal's d and 0.7 for a metal's p."}, "notes": ["Our DFT code projects the states on free atoms' orbitals, made orthogonal by Löwdin's method, and our own script averages over energy, so counts and shares are approximate.", "A shell's centre is the mean energy of the middle 80% of its filled states, over all its element's atoms, and its marks are the means around their 10% and 90% points. Its count includes its share of the bonds, so a formally empty shell has one too.", "Energies are from the valence-band top, and states are counted down to −17 eV. A shell may have gaps between its marks, so its centre is a mean and needn't be a level. Weight in a distant band can pull a mark far out, and the centre too.", "The shares of the highest filled and the lowest empty state are means over any states that are degenerate with them. Those within 0.3 eV can differ, since a flatter band nearby can outweigh that state.", "The rest of the states lies in shells that aren't named, such as most elements' outer s, or in no orbital, as between the atoms. Most metals' empty p shells aren't projected on, so their neighbours' counts and shares take in part of that weight.", "The empty d shell of Cs isn't projected on, so the other atoms' shares take in part of that weight.", "These states are calculated without spin–orbit coupling, which would split Br 4p, Cs 5p and Sn 5p.", "The remaining notes are on the crystal's structure and ground state.", "With spin–orbit coupling a gap in r²SCAN+rVV10 is usually too narrow, so it needn't be nearer the real one than the gap without."], "caution": "The crystal's structure or ground state is in some doubt; see the notes after the results.", "values": {"filled_shells": {"Cs 5p": {"electrons_per_atom": 6.0, "centre_eV": -9.29, "lower_mark_eV": -9.3, "upper_mark_eV": -9.2}, "Sn 5s": {"electrons_per_atom": 1.9, "centre_eV": -6.28, "lower_mark_eV": -9.6, "upper_mark_eV": -1.4}, "Sn 5p": {"electrons_per_atom": 1.6, "centre_eV": null, "lower_mark_eV": null, "upper_mark_eV": -2.6}, "Br 4p": {"electrons_per_atom": 5.5, "centre_eV": -3.62, "lower_mark_eV": -5.4, "upper_mark_eV": -2.7}}, "shares_within_0.3_eV_of_the_valence_band_top_percent": {"Br 4p": 50, "Sn 5s": 37, "Sn 5p": 10, "the rest": 3}, "shares_within_0.3_eV_of_the_conduction_band_bottom_percent": {"Sn 5p": 82, "Br 4p": 4, "the rest": 14}, "shares_of_the_highest_filled_state_percent": {"Br 4p": 55, "Sn 5s": 40, "Sn 5p": 4, "the rest": 2}, "shares_of_the_lowest_empty_state_percent": {"Sn 5p": 84, "Br 4p": 1, "the rest": 14}}, "structure": {"cell": {"a": 5.769, "c": 40.776}, "sites": [["Cs", "4e", 0, 0, 0.3008], ["Cs", "4e", 0, 0, 0.4317], ["Sn", "2a", 0, 0, 0], ["Sn", "4e", 0, 0, 0.1432], ["Br", "4c", 0, 0.5, 0], ["Br", "4e", 0, 0, 0.0709], ["Br", "4e", 0, 0, 0.2138], ["Br", "8g", 0, 0.5, 0.1396]], "relaxed_in": "r²SCAN+rVV10", "starting_structure": "a calculated one from the Alexandria database"}, "ground_state": {"method": "r²SCAN+rVV10", "program": "our DFT code", "energy_above_hull_meV_per_atom": 7, "magnetic_order": "none"}, "notes_on_the_results": {"notes": ["Part of Sn 5p lies far down, among the s bands, which pull its lower mark down to −16.0 eV, and can pull its centre too, which comes out at −6.13 eV, so neither is given as a value.", "The highest energy at which Cs 5p holds most of the states is −9.19 eV, and the next band begins 0.15 eV above that.", "The remaining notes are on the crystal's structure and ground state.", "At its size, the gap in r²SCAN+rVV10 is typically 20 to 40% too narrow, by our tests, and can be under half the real one."]}, "run_times": {"this_property": ["Our DFT code, r²SCAN+rVV10 single point with density of states (17 atoms, 5×5×5 k-mesh, 10×10×10 k-mesh for the density of states): 60 s on 16 vCPUs (Intel Xeon)."]}}